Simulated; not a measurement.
{"formula": "Sr5Te4Se", "space_group": "I4/mmm", "property": "band gap under pressure", "method": {"name": "r²SCAN+rVV10, from cells of slightly less and more volume with the shape and atoms relaxed, at 0 K", "program": "our DFT code", "known_error": "In our tests of r²SCAN on nine mostly stiff crystals without moments, the gap's dE/d ln V was on average 1.0 eV from the measured one and its dE/dP 7 meV per GPa, though a soft crystal's error per GPa can be many times that."}, "notes": ["The slopes leave out spin–orbit coupling, which can change them.", "The remaining notes are on the crystal's structure and ground state.", "The gap in r²SCAN+rVV10 is typically 20 to 30% too narrow, by our tests.", "With spin–orbit coupling a gap in r²SCAN+rVV10 is usually too narrow, so it needn't be nearer the real one than the gap without."], "structure": {"cell": {"a": 4.664, "c": 32.897}, "sites": [["Sr", "2a", 0, 0, 0], ["Sr", "4e", 0, 0, 0.2], ["Sr", "4e", 0, 0, 0.4043], ["Te", "4e", 0, 0, 0.099], ["Te", "4e", 0, 0, 0.3016], ["Se", "2b", 0, 0, 0.5]], "relaxed_in": "r²SCAN+rVV10", "starting_structure": "a calculated one from the Alexandria database"}, "values": {"gap_slope_with_pressure_meV_per_GPa": -67.9, "gap_slope_with_log_volume_eV": 2.57, "least_direct_gap_slope_with_log_volume_eV": 2.48, "hydrostatic_bulk_modulus_GPa": 37.9}, "ground_state": {"method": "r²SCAN+rVV10", "program": "our DFT code", "energy_above_hull_meV_per_atom": 19, "band_gap_eV": 2.09, "band_gap_with_spin_orbit_eV": 1.83, "magnetic_order": "none"}, "repeats": [{"of": "a calculation under pressure", "report": ["This is VASP's calculation of the response to pressure, in r²SCAN+rVV10, after the crystal was relaxed again.", "Under pressure: with 2% less and more volume (steps of 0.02 in ln V), and the shape and atoms relaxed, the pressure changes by +0.79 and −0.72 GPa, which is a bulk modulus of 37.8 GPa.", "The r²SCAN+rVV10 gap changes by −53 meV when squeezed and by +50 meV when stretched, so dE/d ln V is 2.57 eV and dE/dP is −68.0 meV per GPa.", "The least direct gap changes by −51 meV when squeezed and by +48 meV when stretched, so its dE/d ln V is 2.47 eV and its dE/dP is −65.4 meV per GPa.", "To allow for noise, this repeat takes a kink 1.5 times as large as a first run would. It may leave a strained cell's shape less fully relaxed, and doesn't refine its search for the band edges."], "run_times": {"this_calculation": ["The learned potential PET-OMat, finite-difference Hessian to precondition DFT's relaxation, 4 runs (10 atoms): 7 to 9 s each on 4 vCPUs, summing to 33 s."]}}], "notes_on_the_results": {"notes": ["With 2% less and more volume (steps of 0.02 in ln V), and the shape and atoms relaxed, the pressure changes by +0.79 and −0.73 GPa, which is a bulk modulus of 37.9 GPa. Each 1% of volume changes a by 0.33% and c by 0.33%.", "The r²SCAN+rVV10 gap changes by −53 meV when squeezed and by +50 meV when stretched, so dE/d ln V is 2.57 eV and dE/dP is −67.9 meV per GPa.", "The least direct gap changes by −51 meV when squeezed and by +48 meV when stretched, so its dE/d ln V is 2.48 eV and its dE/dP is −65.3 meV per GPa."]}, "run_times": {"this_property": ["Our DFT code, r²SCAN+rVV10 relaxation in a fixed cell, 5 runs (10 atoms, 128 k-points): from 9 s (1 step) to 11 s (3 steps) on 16 vCPUs (AMD EPYC), summing to 49 s.", "Our DFT code, r²SCAN+rVV10 single point with band energies, 3 runs (10 atoms, 25 k-points, bands at 25 k-points): 16 to 17 s each on 4 vCPUs (AMD EPYC), summing to 50 s.", "Together these used 16 vCPU-minutes."]}}